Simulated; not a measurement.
{"formula": "La2Ni4AuP3", "space_group": "P-4m2", "property": "optical response and colour of a metal", "method": {"name": "r²SCAN", "program": "dft", "known_error": "In our tests on 21 metals, its reflectance near 633 nm missed the measured one by 4 percentage points in the median, but by 19 to 28 in copper, TiN and AuAl₂, and in an earlier test by 38 in VN."}, "notes": ["The spectrum is that of independent particles, without local fields or spin–orbit coupling. The free electrons' damping isn't calculated, but taken as 0.1 eV. The transitions between bands are smeared by 0.1 eV, and their lifetimes, which would smooth peaks and dips, are left out.", "A reflectance is a flat surface's at normal incidence, and the colour is that of its mirror reflection in daylight. They and ε are means over polarisations. The film is free-standing and has that mean ε, and the sunlight is AM1.5G. The sphere is far smaller than the wavelength, and a value for a range is a mean over photon energy.", "r²SCAN misplaces the f levels of La, so the transitions from or to them are unreliable.", "The lowest plasmon is taken as the first energy at which ε₁ rises through zero with an ε₂ under 2, or under 5 if that zero is sharp. The strongest peak of energy loss can lie far higher. Over 8 eV ε₁ often grazes zero, so the plasmon can be many eV wide, and another zero could have counted. Its energy hasn't been tested against measurement."], "values": {"unscreened_plasma_energy_of_free_electrons_eV": 3.34, "least_unscreened_plasma_energy_over_polarisations_eV": 1.89, "polarisation_of_plasmon_and_onset": "across c", "lowest_plasmon_eV": 14.82, "interband_onset_eV": null, "reflectance_percent": {"450 nm": 46, "550 nm": 46, "633 nm": 46, "650 nm": 46}, "permittivity_at_633_nm": {"ε1": 3.1, "ε2": 15}, "interband_ε2": {"0.5 eV": 46, "0.75 eV": 26, "1 eV": 22, "1.25 eV": 25, "1.5 eV": 21, "2 eV": 15, "3 eV": 11, "5 eV": 9.0}, "colour_CIELAB": {"L*": 74, "a*": -1, "b*": 1, "C*": 1}, "sunlight_absorbed_by_an_opaque_piece_percent": 48, "daylight_through_a_10_nm_film_percent": 29, "width_of_hyperbolic_range_eV": 0.0, "absorption_of_a_small_sphere_in_water_um2_per_um3": {"400 to 700 nm": 17, "700 to 1350 nm": 6.5}, "mean_interband_ε2_from_800_to_2500_nm": 25}, "structure": {"cell": {"a": 4.125, "c": 9.491}, "sites": [["La", "2g", 0, 0.5, 0.2406], ["Ni", "1a", 0, 0, 0], ["Ni", "1b", 0.5, 0.5, 0], ["Ni", "2g", 0, 0.5, 0.6393], ["Au", "1c", 0.5, 0.5, 0.5], ["P", "1d", 0, 0, 0.5], ["P", "2g", 0, 0.5, 0.8773]], "relaxed_in": "r²SCAN", "starting_structure": "a calculated one from the Alexandria database"}, "ground_state": {"method": "r²SCAN", "program": "dft", "energy_above_hull_meV_per_atom": 127, "magnetic_order": "none"}, "notes_on_the_results": {"notes": ["The free electrons' plasma energy is 3.34 eV (3.9 across c and 1.9 along c). The plasmon is given for light polarised across c, where the crystal conducts best. That polarisation's ε₁ first rises through zero at 0.90 eV, but with an ε₂ of 23 that is too damped to count as a plasmon. The lowest zero that is sharp, or has little loss, is the plasmon at 14.82 eV.", "Up to 8 eV, the mean ε₂ of the transitions between bands has local peaks of 10 at 4.2 eV and 9.0 at 6.4 eV. For light polarised across c, the ε₂ of the transitions between bands is already over 1 at 0.3 eV, the lowest energy that is looked at, so no onset is given. A clear window, in which it stays under 1 just above the plasmon, is looked for only where the plasmon lies under 5 eV.", "At 633 nm, depending on the polarisation, it reflects 49% across c and 40% along c, a contrast of 9 points.", "The absorption of a small sphere of it in water has no strong, clear peak between 0.5 and 5 eV, but rises to 51 μm² per μm³ by 5 eV. The sphere's plasmon needs ε₁ near −3.5 and a small ε₂.", "From 4.83 eV to 5.37 eV, ε₁ is negative for one polarisation and positive for another, and that is the widest of several such stretches. But to count as hyperbolic it has to be larger in size than ε₂ in both, and no such range is 0.05 eV wide. Within that stretch it comes nearest at 5.08 eV, where ε is −0.96 + 8.3i across c and 1.7 + 8.6i along c."]}, "run_times": {"this_property": ["r²SCAN single point with independent-particle optics (10 atoms, 384 k-points, 192-point k-mesh for the optics, 159 bands, k·p interpolation between the k-points): 2.6 min on 4 vCPUs (Intel Xeon)."]}}